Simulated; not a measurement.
{"formula": "NbV5(PO4)6", "space_group": "P1", "property": "orbital make-up of the electronic states", "method": {"name": "r²SCAN+U (U = 1 eV on V), with Löwdin's projections of the states", "program": "our DFT code", "known_error": "In our tests on eleven compounds of Cr to Ni, VASP's U, which acts on other orbitals than our DFT code's, gave the d states 1 to 9 points more of the valence edge, in one made the lowest empty state another band's, and moved the d states' centre up by up to 0.4 eV and the anion's p down by up to 0.6 in the five where those were compared, while another choice of orbitals often changes a share by 10 to 60% of itself."}, "notes": ["Our DFT code projects the states on free atoms' orbitals, made orthogonal by Löwdin's method, and our own script averages over energy, so counts and shares are approximate.", "A shell's centre is the mean energy of the middle 80% of its filled states, over all its element's atoms, and its marks are the means around their 10% and 90% points. Its count includes its share of the bonds, so a formally empty shell has one too.", "What a shell has below the lowest energy that is counted, as in the 2s bands of N, O and F, is left out, so its count can be short.", "Energies are from the valence-band top, and states are counted down to −12 eV. A shell may have gaps between its marks, so its centre is a mean and needn't be a level. Weight in a distant band can pull a mark far out, and the centre too.", "The U lowers the filled states of the shell that it acts on and raises the empty ones, so these figures depend on its size.", "The shares of the highest filled and the lowest empty state are means over any states that are degenerate with them. Those within 0.3 eV can differ, since a flatter band nearby can outweigh that state.", "The rest of the states lies in shells that aren't named, such as most elements' outer s, or in no orbital, as between the atoms. Most metals' empty p shells aren't projected on, so their neighbours' counts and shares take in part of that weight.", "The remaining notes are on the crystal's structure and ground state.", "In our tests on oxides, the gap in r²SCAN with a U missed measured ones by 0.5 eV on average, and was about as often too wide as too narrow.", "r²SCAN+U can choose the wrong magnetic order, or give one to a crystal that really has none.", "With a U, an order of the d orbitals can distort a crystal far more than it really does."], "caution": "The crystal's structure or ground state is in some doubt; see the notes after the results.", "values": {"filled_shells": {"Nb 4d": {"electrons_per_atom": 2.5, "centre_eV": -7.11, "lower_mark_eV": -10.8, "upper_mark_eV": -3.6}, "V 3d": {"electrons_per_atom": 3.2, "centre_eV": -2.02, "lower_mark_eV": -7.1, "upper_mark_eV": -0.1}, "P 3p": {"electrons_per_atom": 1.0, "centre_eV": -7.44, "lower_mark_eV": -8.9, "upper_mark_eV": -4.5}, "O 2p": {"electrons_per_atom": 5.0, "centre_eV": -5.26, "lower_mark_eV": -8.8, "upper_mark_eV": -2.8}}, "shares_within_0.3_eV_of_the_valence_band_top_percent": {"V 3d": 91, "O 2p": 7, "the rest": 1}, "shares_within_0.3_eV_of_the_conduction_band_bottom_percent": {"V 3d": 40, "Nb 4d": 38, "O 2p": 15, "P 3p": 2, "the rest": 4}, "shares_of_the_highest_filled_state_percent": {"V 3d": 90, "O 2p": 9, "the rest": 1}, "shares_of_the_lowest_empty_state_percent": {"Nb 4d": 68, "O 2p": 18, "V 3d": 5, "P 3p": 2, "the rest": 7}, "other_spins_edge_below_the_valence_band_top_eV": 0.41, "other_spins_edge_above_the_conduction_band_bottom_eV": 0.03, "top_and_bottom_have_opposite_spins": false}, "structure": {"cell": {"a": 8.506, "b": 8.519, "c": 8.565, "alpha": 60.5, "beta": 60.68, "gamma": 60.69}, "sites": [["Nb", "1a", 0, 0, 0], ["V", "1a", 0.1444, 0.1447, 0.1454], ["V", "1a", 0.2839, 0.2876, 0.2855], ["V", "1a", 0.5007, 0.5034, 0.5041], ["V", "1a", 0.6437, 0.6443, 0.645], ["V", "1a", 0.7849, 0.7817, 0.785], ["P", "1a", 0.1023, 0.6807, 0.3968], ["P", "1a", 0.1865, 0.5944, 0.8907], ["P", "1a", 0.3977, 0.1036, 0.6822], ["P", "1a", 0.5931, 0.8906, 0.1877], ["P", "1a", 0.6807, 0.3965, 0.1041], ["P", "1a", 0.8901, 0.1865, 0.5951], ["O", "1a", 0.0304, 0.6409, 0.8234], ["O", "1a", 0.0523, 0.2046, 0.4032], ["O", "1a", 0.0811, 0.8826, 0.2336], ["O", "1a", 0.1333, 0.7571, 0.963], ["O", "1a", 0.1442, 0.533, 0.3202], ["O", "1a", 0.2005, 0.4022, 0.0517], ["O", "1a", 0.2347, 0.0792, 0.8842], ["O", "1a", 0.2588, 0.6492, 0.4557], ["O", "1a", 0.3234, 0.1468, 0.5339], ["O", "1a", 0.3805, 0.5928, 0.7354], ["O", "1a", 0.4004, 0.0526, 0.2064], ["O", "1a", 0.455, 0.2598, 0.6552], ["O", "1a", 0.5309, 0.3244, 0.1415], ["O", "1a", 0.555, 0.9061, 0.7005], ["O", "1a", 0.5893, 0.7329, 0.3823], ["O", "1a", 0.6378, 0.828, 0.0314], ["O", "1a", 0.6516, 0.451, 0.2605], ["O", "1a", 0.6998, 0.5539, 0.9066], ["O", "1a", 0.7332, 0.3809, 0.5918], ["O", "1a", 0.7566, 0.9616, 0.1375], ["O", "1a", 0.8278, 0.0286, 0.6381], ["O", "1a", 0.8835, 0.2338, 0.0784], ["O", "1a", 0.9061, 0.6969, 0.5525], ["O", "1a", 0.9615, 0.1341, 0.7581]], "relaxed_in": "r²SCAN+U (U = 1 eV on V)", "starting_structure": "a calculated one from the Materials Project"}, "ground_state": {"method": "r²SCAN+U", "program": "our DFT code", "energy_above_hull_meV_per_atom": 20, "magnetic_order": "ferrimagnetic", "kind_of_order_is_decided_in_this_method": false}, "notes_on_the_results": {"notes": ["The remaining notes are on the crystal's structure and ground state.", "The crystal's structure is within 0.1 Å of space group R3.", "The crystal's relaxation began in space group R3 with 36 atoms in the primitive cell, and didn't keep that symmetry.", "The magnetic order is undecided, since the lowest states are too close to rank with confidence.", "The electrons with a U may settle in several states, and this is the lowest that a search found in this cell."]}, "run_times": {"this_property": ["Our DFT code, r²SCAN+U single point with density of states (36 atoms, 4×4×4 k-mesh, 8×8×8 k-mesh for the density of states, spin-polarised): 7.2 min on 16 vCPUs (AMD EPYC)."]}}